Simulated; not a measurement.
{"step": "TiCpCl3* + Si* → TiCpCl2* + SiCl*", "covered_by": "Si*, 16 in the cell, or 8.8 a nm²", "abbreviations": {"Cp": "cyclopentadienyl, C5H5"}, "face": "C54-TiSi₂(111)", "about": "Part of a network of reactions for the thermal atomic layer deposition of TiSi2 on itself. The slab was cut from the crystal at rev-vdW-DF2's lattice (a = 4.805, b = 8.267, c = 8.541 Å), and is 6.9 Å thick, with its lowest 42% of atoms held and Si outermost. In rev-vdW-DF2 it had the lowest surface energy of 26 endings of 9 low-index faces that aren't polar, each in its smallest cell, at chemical potentials midway between those of the film's equilibria with its two neighbouring solids. In rev-vdW-DF2's tests of this slab with Cl, CO and an adatom, a finer k-mesh than the energies' moved an energy of adsorption by up to 0.01 eV (1.1%), a wider cell (where the site was the same) by 0.006 eV (0.5%), and more held layers by 0.04 eV (3.5%), where the percentages are of those energies' mean size. The film is taken to be this form of the crystal, though it may grow in another, or be amorphous.", "method": "Plane-wave PAW DFT in our DFT code. rev-vdW-DF2 made the structures and vibrations, from starts that learned potentials proposed, and r²SCAN+rVV10, optB88-vdW and RPBE are single points on those structures. optB88-vdW is close kin to rev-vdW-DF2, so their agreement shows little. RPBE has no dispersion, so it binds large fragments too weakly, to the slab and to each other. A star marks what is adsorbed. Energies are electronic, with no zero-point energy unless they say so. PET-MAD ran with D3 dispersion. The slab is Ti32Si64, with its lowest 40 atoms held, in a cell of 1.82 nm² by 27.5 Å, with a dipole correction. Its k-mesh is 2×2 shifted for structures and 2×2 shifted for energies, which are extrapolated from a Gaussian smearing of 0.2 eV. Each energy had a search for lower electronic states. rev-vdW-DF2's also tested for a magnet, and the other methods have spin only where it found one. In a bond or a structure the slab's atoms are marked (s) and the layer's (l), and z is from the slab's highest atom under the layer alone. Atoms count as bonded within 1.22 times the sum of their covalent radii plus 0.1 Å, and hollows of different stacking aren't told apart. Wavenumbers are with the slab held still, so by the reduced mass the stretch of a bond to one of its atoms is too low, by up to about half where that atom is much the lighter. The layer is held still too, so the stretch of a heavy atom's bond to one of its light atoms can be several times too low. The layer serves as the surface. Its atoms stay near their places in the lowest arrangement found in which all touch the slab, and none of the slab's moves by over about 1.8 Å. Each energy is taken against that layer alone. Whatever the equation names is added to the whole layer. Whether such a layer would form, or last at a process's temperature, isn't tested here. Each reactant and product is at its lowest found, in a cell of its own with the whole layer. But TiCpCl3* was sought by landing the free molecule, so a lower form may lie behind a barrier. A path may pass through such a form, and the values still count from the given one.", "the_layer_alone_in_rev-vdW-DF2": {"copies_by_their_bonds": {"Si to 2 Si and 1 Ti": 7, "Si to 4 Si and 2 Ti": 5, "Si to 2 Si and 2 Ti": 2, "Si to 3 Si and 2 Ti": 1, "Si to 1 Si and 1 Ti": 1}, "contacts_of_bonding_length_between_copies": {"Si–Si": 14}, "it_rebuilds_the_face": "It moves atoms of the slab by up to about 1.2 Å."}, "search": "The learned potential PET-MAD began 18 scans and 40 guesses with the bonds half made, and refined the lowest. DFT tried 3 of its lowest paths, and a lower one may exist. Moves between sites are taken to be faster than the step.", "known_errors": ["Against 15 barriers of small molecules on Ru, Rh, Ir and NiAl, derived from measurements (three are those of functionals that match molecular beams, one of them RPBE), the mean absolute error was 0.41 eV (46% of the mean size) in rev-vdW-DF2, 0.50 (55%) in r²SCAN+rVV10, 0.35 (39%) in optB88-vdW and 0.16 (18%) in RPBE. On average rev-vdW-DF2 put the 7 from the gas 0.56 eV (77%) too low, the 5 splittings on the surface 0.29 eV (31%) too low and the 3 recombinations 0.28 eV (22%) too high. In rev-vdW-DF2, 29 differences between them of over 0.2 eV (0.87 on average) were 58% off, and 86% had the right sign. So rev-vdW-DF2 missed our pass mark (0.2 eV and 25%, with differences under 50% off and 85% right in sign). RPBE met it. Trends between faces are barely tested. No measured case had a halogen, a precursor or a large ligand, or was on Mo or a silicide.", "In all 26 whole reactions that were checked against tabulated enthalpies (of metal halides, carbonyls and RuO₄), all four methods put the way from the gaseous precursor to the film too far uphill, by a mean 1.6 to 1.9 eV a molecule (47% to 57% of the mean size). Their spread doesn't show this error, and how it's shared among the steps is unknown.", "That check is of clean faces. Among spectators only two values were checked, water's binding among O on Ru and CO's barrier to burning among O on Rh (with 0.44 of a layer, against the measured 0.5), and the mean absolute error was 0.18 eV (20% of the mean size) in rev-vdW-DF2, 0.33 (37%) in r²SCAN+rVV10, 0.18 (21%) in optB88-vdW and 0.27 (30%) in RPBE. These are too few for a pass.", "A lower arrangement may exist. A fragment that is no step's reactant has seldom had such a start.", "Of 161 random states and tops on covered faces, a search twice as long from another seed found one lower by over 0.1 eV for 29 (18%), by 1.12 eV at most, and only a higher one for 25. It found one for 1 of the 2 that had none.", "In 14 random cases with no spin in the narrower cells, VASP's r²SCAN+rVV10 gave the saddles' heights over their two ends within 0.008 eV of this program's on average (1.0% of their mean size), and 0.04 eV at worst."], "outcome": "The top is a saddle that was converged on DFT's forces, with a negative curvature along its mode. DFT relaxations from its two sides gave the structures before and after it. Those could stop at 0.05 eV/Å, so either may be a shelf and no true minimum.", "top_above_the_reactants_eV": {"covered": {"r²SCAN+rVV10": 1.26, "optB88-vdW": 1.22, "RPBE": 1.93}, "clean": {"rev-vdW-DF2": 0.46, "r²SCAN+rVV10": 0.41, "optB88-vdW": 0.64, "RPBE": 1.21}}, "rise_of_the_top_from_the_clean_face_eV": {"r²SCAN+rVV10": 0.55, "optB88-vdW": 0.35, "RPBE": 0.46, "signs": "agree"}, "rates": {"about": "By transition-state theory, at kT/h over the highest in free energy of the top and the two sides, with no tunnelling, diffusion or count of equivalent paths. Where two fragments meet, a constant is per site, and is to be multiplied by both coverages. The adsorbate's atoms vibrate harmonically on a rigid slab, with imaginary modes and those under 50 cm⁻¹ raised to that, which understates the entropy of what is loosely bound. They leave out the layer's own vibrations and the entropy of its arrangements. The products apart have no energy here, so no rise to them is counted.", "°C": [200, 300, 400], "forward": {"rev-vdW-DF2_zero_point_change_to_the_top_eV": -0.01, "rev-vdW-DF2_prefactor_over_the_top_at_300_°C_per_s": "1.7e+11", "log10_rate_constant_per_s": {"rev-vdW-DF2": [0.3, 2.2, 3.6], "r²SCAN+rVV10": [-2.1, 0.2, 1.9], "optB88-vdW": [-1.7, 0.6, 2.2], "RPBE": [-9.3, -5.7, -3.2], "range": [9.6, 7.9, 6.8], "range_without_RPBE": [2.4, 2.0, 1.7]}}}, "in_rev-vdW-DF2": {"apart": {"TiCpCl3*": "no bond to the slab", "Si*": "Si to 4 Si and 1 Ti"}, "along_the_path": {"before": {"eV_against_the_top_on_the_structures_mesh": -0.41, "parting_Ti1–Cl13_Å": 2.32, "forming_Cl13–Si15_Å": 3.21, "bonded": "Ti to 1 Si; Cl to 1 Ti; Si to 4 Si and 1 Ti"}, "top": {"eV_against_the_top_on_the_structures_mesh": 0.0, "parting_Ti1–Cl13_Å": 2.56, "forming_Cl13–Si15_Å": 2.33, "bonded": "Ti to 2 Si; Cl to 1 Ti; Si to 4 Si and 1 Ti"}, "after": {"eV_against_the_top_on_the_structures_mesh": -0.78, "parting_Ti1–Cl13_Å": 4.76, "forming_Cl13–Si15_Å": 2.12, "bonded": "Ti to 3 Si; Si to 3 Si"}}, "at_the_top": {"bonds_to_the_slab_Å": {"Ti1–Si(l)": [2.81], "Ti1–Si(s)": [3.09], "Cl12–Ti(s)": [2.91], "Si15–Si(l)": [2.39, 2.46], "Si15–Si(s)": [2.46, 2.61], "Si15–Ti(s)": [3.12]}, "own_bonds_Å": {"Ti1–C2": 2.4, "Ti1–C4": 2.38, "C2–C4": 1.42, "Ti1–C6": 2.38, "C4–C6": 1.42, "Ti1–C8": 2.4, "C6–C8": 1.42, "Ti1–C10": 2.41, "C2–C10": 1.42, "C8–C10": 1.42, "Ti1–Cl12": 2.45, "Ti1–Cl13": 2.56, "Ti1–Cl14": 2.39, "Cl13–Si15": 2.33}, "bader_charge_e": -0.33, "bader_charges_e": {"Ti1": 1.64, "C2": -0.12, "C4": -0.11, "C6": -0.12, "C8": -0.13, "C10": -0.15, "Cl12": -0.64, "Cl13": -0.68, "Cl14": -0.6, "Si15": 0.23}, "work_function_eV": {"the_layer_alone": 4.85, "with_it": 4.53}, "wavenumbers_cm-1": "24 54 65 72 78 92 108 124 141 157 177 182 204 207 232 244 267 299 318 342 358 585 589 804 816 824 827 831 900 907 1009 1014 1055 1060 1130 1250 1364 1367 1428 1431 3137 3140 3154 3155 3166"}}, "notes": ["The equation's Si* is a further atom on the whole layer, which is often bound more weakly than the layer's own, and its coverage isn't the layer's. Handing the same piece to the layer's own atoms is another step, the plain splitting.", "TiCpCl3* is taken as it lands from the gas, with no full bond from its Ti to the slab. A form with one may be much lower, and may be the one in which it lands on another face.", "Some of the clean face's values are from a cell of another width.", "On the clean face, the saddle's mode hardly changes the reacting Ti–Cl or Cl–Si distance, so it's mainly another motion, such as a turn, a slide or an approach to the slab."], "doubts": ["Some of these results are doubtful; see the notes after them."], "notes_on_the_results": {"doubts": ["Si* on the clean face moves an atom of the slab by 0.77 Å, so it doesn't simply lie on the face as that was cut.", "On a rigid slab the saddle has no imaginary mode, so its lowest one is left out of the rates.", "The top moves an atom of the slab or the layer by 1.12 Å, so it doesn't simply lie on the face as that was cut.", "The clean face's top moves an atom of the slab by 1.62 Å, so it doesn't simply lie on the face as that was cut."]}, "run_times": ["a search for a fragment's layers with the learned potential PET-MAD (136 atoms): 6,369 s on 16 vCPUs (AMD EPYC).", "anneals by molecular dynamics, and relaxations with a learned potential, and not DFT (112 atoms): 98 s on one shared H100.", "relaxations with a learned potential, and not DFT (112 atoms): 3 s on one shared H100.", "rev-vdW-DF2 relaxation of a slab in our DFT code, 5 runs (112 atoms): 106 to 187 s each on 16 vCPUs (AMD EPYC).", "rev-vdW-DF2 single point on a slab in our DFT code, with a search for lower electronic states, 4 runs (112 to 127 atoms): 40 to 373 s each on 16 vCPUs (AMD EPYC, Intel Xeon).", "a search for a fragment's poses with the learned potential PET-MAD (126 atoms): 1,014 s on 16 vCPUs (AMD EPYC).", "a search for a step's saddles with the learned potential PET-MAD (127 atoms): 2,700 s on 16 vCPUs (AMD EPYC).", "rev-vdW-DF2 search for a saddle and its ends in our DFT code, with the learned potential PET-MAD choosing the steps (127 atoms): 2,434 s on 16 vCPUs (AMD EPYC).", "r²SCAN+rVV10 single point on a slab in our DFT code, with a search for lower electronic states, 2 runs (112 to 127 atoms): 146 to 175 s each on 16 vCPUs (AMD EPYC).", "optB88-vdW single point on a slab in our DFT code, with a search for lower electronic states, 2 runs (112 to 127 atoms): 55 to 69 s each on 16 vCPUs (AMD EPYC).", "RPBE single point on a slab in our DFT code, with a search for lower electronic states, 2 runs (112 to 127 atoms): 42 to 79 s each on 16 vCPUs (AMD EPYC, Intel Xeon).", "rev-vdW-DF2 force constants of an adsorbate by finite differences in our DFT code, 3 runs (127 atoms): 784 to 2,092 s each on 16 vCPUs (AMD EPYC, Intel Xeon)."]}